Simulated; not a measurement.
{"formula": "TlMnSbS3", "space_group": "P2_1/m", "property": "magnetic ground state among collinear orders", "method": {"name": "r²SCAN+rVV10", "program": "dft", "known_error": "On insulators without a U in our tests, it told rightly whether a magnet has a net moment or is an antiferromagnet in 124 of 135, missed measured ordered moments by 0.4 μB on average, and gave an order to 9 of 22 that really have none. Its competing phases and elements may have used any of our builds. Put on one zero, their energies agreed within 0.13 meV per atom in nine of ten, but about one magnetic run in fifty ended in another state."}, "notes": ["The moments are spins alone, and a site's is that within a sphere whose radius is about 0.4 of its atom's shortest bond.", "The values with spin–orbit coupling rest on a further run, with no atom moved and the spins started along c. All the others leave it out.", "Without a U, the gap in r²SCAN+rVV10 of a compound with moments on an open d shell can be several times too narrow."], "caution": "Some of these results are doubtful; see the notes after them.", "structure": {"cell": {"a": 8.796, "b": 3.941, "c": 9.167, "beta": 91.9}, "sites": [["Tl", "2e", 0.1073, 0.25, 0.1581], ["Mn", "2e", 0.1036, 0.25, 0.565], ["Sb", "2e", 0.5933, 0.25, 0.1723], ["S", "2e", 0.2029, 0.25, 0.8107], ["S", "2e", 0.6277, 0.25, 0.9081], ["S", "2e", 0.832, 0.25, 0.5668]], "relaxed_in": "r²SCAN+rVV10", "starting_structure": "a calculated one from the Alexandria database"}, "values": {"magnetic_order": "antiferromagnetic", "kind_of_order_is_decided_in_this_method": true, "net_moment_μB_per_formula_unit": 0.0, "site_moments_μB": {"Mn": [4.01, -4.01]}, "with_spin_orbit": {"sizes_of_spin_moments_μB": {"Mn": 4.0}}, "without_it_on_the_same_k_points": {"sizes_of_spin_moments_μB": {"Mn": 4.01}}, "list_of_orders": [{"order": "spins opposed in all of the Mn–Mn pairs at 2.91 Å, none at 7.38 Å and none at 8.47 Å", "energy_meV_per_magnetic_atom": -296}, {"order": "the ground state's order (spins opposed in all of the Mn–Mn pairs at 2.91 Å, all at 7.38 Å and all at 8.47 Å)", "energy_meV_per_magnetic_atom": -296}, {"order": "spins opposed in all of the Mn–Mn pairs at 2.91 Å, none at 7.38 Å and all at 8.47 Å", "energy_meV_per_magnetic_atom": -295}, {"order": "spins opposed in half of the Mn–Mn pairs at 2.91 Å, half at 7.38 Å and half at 8.47 Å", "energy_meV_per_magnetic_atom": -226}, {"order": "parallel spins", "energy_meV_per_magnetic_atom": 0}]}, "ground_state": {"method": "r²SCAN+rVV10", "program": "dft", "energy_above_hull_meV_per_atom": 52}, "notes_on_the_results": {"notes": ["By their coarse meshes of k-points, the list's energies can be several meV off.", "The crystal's relaxation moved far from the starting structure.", "Spins are opposed in all of the Mn–Mn pairs at 2.91 Å and in none at 3.94 Å. The spins form alternating (101) layers, 2.1 to 4.1 Å apart.", "This is the lowest state found from 23 collinear starts. The list's distances and energies, per Mn, are from rougher runs with fewer k-points, on one structure close to the final one. With the two compared states relaxed and with the full k-points, this state lies 212 meV per Mn below parallel spins. The order that is lowest in the list has no final run to set against this one, so the pattern of the opposed spins is in doubt. The list leaves out further states, from −3.2 up."]}}